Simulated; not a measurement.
{"defect": "Si in place of Hf", "place": "2.3 Å into the amorphous HfO₂ from interface 1, amorphous InGa₃Zn₂O₈ under amorphous HfO₂", "stack": "amorphous HfO₂ on amorphous InGa₃Zn₂O₈", "series": ["Si on the Hf site of amorphous HfO₂ in a stack of amorphous HfO₂ on amorphous InGa₃Zn₂O₈, by its depth at interface 1, amorphous InGa₃Zn₂O₈ under amorphous HfO₂"], "model": "The clean cell has 260 atoms and is 11.0 × 11.0 Å in the plane. It repeats 14 Å of amorphous InGa₃Zn₂O₈ and 12 Å of amorphous HfO₂, with no vacuum. The periodic stack has 14 Å of amorphous InGa₃Zn₂O₈ and 12 Å of amorphous HfO₂, with two abrupt interfaces and no hydrogen. Both glasses were melted and quenched together, with walls to keep their cations from mixing, on the learned potential NEP89, and then annealed on the learned potential PET-MAD, while a restraint kept the layers from polarising along the normal. This one was chosen from 8 that r²SCAN relaxed, by their energies, gaps, built-in fields and odd coordinations. It was quenched as InGaZnO₄, and Ga then replaced half of the In, evenly in depth and on the sites with fewer neighbours. r²SCAN aged it by keeping whichever of 601 local disturbances lowered it, and relaxed its atoms and its period at a fixed area. The glass rearranged on that replacement, with atoms moving by up to 2.3 Å, so a site may have other neighbours than in the InGaZnO₄ stack. It is one model of many possible local structures.", "method": "Plane-wave PAW DFT in our DFT code, with waves that fade out about a cutoff of 510 eV and end at 561, the one k-point (¼, ¼, ¼) and 0.01 eV of Gaussian smearing. The meta-GGA r²SCAN and the screened hybrid HSE06 each relaxed all the atoms, at a fixed lattice. The learned potential PET-MAD, which knows no charge, relaxed 94 starts near this site and proposed 28 forms. Rough neutral single points, and then the relaxed states' orbitals, suggested which charges could be stable with the Fermi level between about 0.3 and 4.5 eV on HSE06's scale below. No charge past ±4 was tried, nor past ±2 in a cell that differs from the clean one only by an O atom or an added H. r²SCAN relaxed the likeliest forms, and some that were built by rule, with the charge +4, +3, +2, +1, 0 or −1. In each charge that it held, it also relaxed any new form among the lowest two that another learned potential found from those forms and 32 or more distortions. That search had two rounds, whose starts and forms are counted together, repeats included. The second had more and other distortions, and handed up to twice as many forms to r²SCAN. HSE06 relaxed the lowest of them and further starts, with the charge +2, +1, 0 or −1. Each charge's lowest state was then solved again, in every functional, with a free spin and a search for lower electronic states. A charge counts only if it stays at the defect. Its periodic images are removed by this study's own solution of Komsa and Pasquarello's model, with a Gaussian charge and a fitted dipole between layers of calculated permittivity, lined up at the far atoms. As a check, HSE06 relaxed each state again in a cell of twice the area, without that search. A layer's band edges are calculated apart, in the same functional on a k-mesh, and lined up by the potential at its inner atoms. They are the bulk material's, and lack a thin layer's confinement, though a monolayer's are those of the lone sheet. A crystal's have r²SCAN's shift from spin–orbit coupling, which nothing else has, and a glass's lie in the tails of its bands. No energy has vibrations or temperature.", "known_errors": "Against 10 measured levels of dangling bonds at Si and SiC under SiO₂, HSE06 was 0.58 eV off on average (28% of the gap). That failed our check, as it did no better between like cases than predicting no change. On Si its +1/0 levels were on average 0.31 eV too low (28%), and its 0/−1 levels 0.13 eV too high (12%). On SiC those of a C adatom over a second-layer C, which may not be the measured centre, were 2.01 eV too high (62%). Against 46 measured levels of main-group defects in bulk crystals, placed in the middle of such stacks' channels, HSE06 gave a value for 43, and was 0.13 eV off on average (7% of the gap). That missed our marks, but beat predicting no change between like cases. Against 24 measured levels of transition metals placed likewise, HSE06 was 0.18 eV off on average (13% of the gap). That passed our check. Against 9 measured levels in insulators, which are less surely assigned, HSE06 gave a value for 7, and was 0.54 eV off on average (8% of the insulator's calculated gap), mostly too low. That missed our marks, but beat predicting no change between like cases. Against 36 measured valence offsets at insulators, HSE06 was 0.73 eV off on average (36% of their size), mostly too low. That missed our marks, but beat predicting no change between like cases. HSE06's isotropic hyperfine couplings were a median of 22% from 9 measured ones. That missed our marks, but beat predicting no change between like cases. A 4×4 k-mesh moved r²SCAN's formation energies of seven defects by up to 0.03 eV (about 1%) in a stack on Si that is 12 Å wide, and a Si vacancy's by 0.18 eV (about 5%) in one of 11 Å. The search for forms had one round unless the method says two, and it can miss a lower one, above all in a glass. After one round, a harder search put some charge over 0.1 eV lower in r²SCAN in 18 of 70 random defects, by 0.55 eV on average (19% of those formation energies) and up to 1.3. After two, a third round did so in 8 of 50 others, by 0.47 eV on average (23% of those formation energies) and up to 1.0. A state with fewer than two unpaired electrons had our DFT code's light search for lower electronic states, and its standard one lowered none of 180 such states. In 139 defects, VASP's r²SCAN levels on the same structures differed by 0.02 eV on average (0.8% of the first layer's HSE06 gap).", "notes": ["In HSE06 these atoms have left their sites in the clean stack, by up to 2.0 Å: in charge 0, Zn51. The energies and levels of such a charge include that rearrangement.", "In HSE06's charge +1 the stack has rebonded well beyond the defect, and an atom over 5 Å away has moved by over 1 Å. Its energy and levels include that rearrangement.", "In HSE06's charge +2 the stack's own anions have bonded to each other (O88–O202), which takes two holes. A level that makes such a bond may be the stack's own, and the search reaches it beside only some defects.", "In HSE06's charge +2, +1 and 0 the atoms that have moved or rebonded reach nearly or right across the cell, so that form may need its own periodic images. ", "The defect may have further levels in its own layer's wider gap, since a charge whose orbital lies in the bands of amorphous InGa₃Zn₂O₈ can't be kept on it here.", "A level within about 1 eV of an edge of amorphous HfO₂ may be that of a carrier which the glass traps by itself, beside the defect.", "In HSE06 the valence band of amorphous HfO₂ reaches into the gap of amorphous InGa₃Zn₂O₈, to 0.54 eV, so a level or a Fermi level under that lies in that band."], "conventions": "Edges, levels and orbitals count from each functional's own valence edge of amorphous InGa₃Zn₂O₈, where that layer comes nearest to the defect. A formation energy has the Fermi level there, and exchanges atoms with Si and hcp Hf. A solid element has its r²SCAN structure, a dense k-mesh, and no spin unless it's Cr, Mn, Fe, Co or Ni. A hybrid's energy for a metal is a doubtful zero, as the program often warned there of an unstable state, and its search lowered Co and Ni by 0.1 to 0.3 eV an atom. Atoms keep their numbers in the clean stack. The near atoms' places count from the defect's centre, with z across the layers. Each is at its periodic image nearest that, so a bond may cross the cell's edge. An IAO charge is an atom's charge in our DFT code's intrinsic atomic orbitals. A distortion includes any shift of whole layers against each other, which so small a cell can exaggerate.", "the_site_in_the_clean_stack_in_HSE06": {"atoms": [{"atom": "Hf178", "bonds_angstrom": ["O 2.042", "O 2.060", "O 2.081", "O 2.093", "O 2.116", "O 2.209"], "iao_charge": 1.55}]}, "band_edges_eV": {"HSE06": {"amorphous InGa₃Zn₂O₈": {"valence": 0.0, "conduction": 2.86}, "amorphous HfO₂": {"valence": 0.54, "conduction": 6.1}}, "HISS": {"amorphous InGa₃Zn₂O₈": {"valence": 0.0, "conduction": 3.81}, "amorphous HfO₂": {"valence": 0.58, "conduction": 6.94}}, "TASK": {"amorphous InGa₃Zn₂O₈": {"valence": 0.0, "conduction": 2.71}, "amorphous HfO₂": {"valence": 0.4, "conduction": 5.72}}, "r²SCAN": {"amorphous InGa₃Zn₂O₈": {"valence": 0.0, "conduction": 1.71}, "amorphous HfO₂": {"valence": 0.43, "conduction": 4.88}}}, "lowest held charges as the Fermi level rises through the gap of amorphous InGa₃Zn₂O₈": {"HSE06": ["+2", "0"], "HISS": ["+2", "0"], "TASK": ["+2", "0"], "r²SCAN": ["+2", "0"]}, "charge_transition_levels": [{"charges": "+2/+1", "eV": {"HSE06": 2.32, "HISS": 2.69, "TASK": 1.2, "r²SCAN": 1.28}, "against amorphous InGa₃Zn₂O₈": {"in the gap": ["HSE06", "HISS", "TASK", "r²SCAN"]}, "in_HSE06": {"both_charges_can_be_the_lowest": false, "mass_weighted_distortion_angstrom_root_u": 17.2, "note": "The two charges differ in their bonds, so the distortion and any relaxation energy include that rebonding, which may have a barrier.", "from the edges of amorphous InGa₃Zn₂O₈, eV": {"over_valence": 2.32, "under_conduction": 0.55}, "from the edges of amorphous HfO₂, eV": {"over_valence": 1.77, "under_conduction": 3.78}}}, {"charges": "+2/0", "eV": {"HSE06": 1.46, "HISS": 1.95, "TASK": 0.43, "r²SCAN": 0.53}, "against amorphous InGa₃Zn₂O₈": {"in the gap": ["HSE06", "HISS", "TASK", "r²SCAN"]}, "in_HSE06": {"both_charges_can_be_the_lowest": true, "mass_weighted_distortion_angstrom_root_u": 26.0, "note": "The two charges differ in their bonds, so the distortion and any relaxation energy include that rebonding, which may have a barrier.", "from the edges of amorphous InGa₃Zn₂O₈, eV": {"over_valence": 1.46, "under_conduction": 1.4}, "from the edges of amorphous HfO₂, eV": {"over_valence": 0.92, "under_conduction": 4.64}}}, {"charges": "+1/0", "eV": {"HSE06": 0.61, "HISS": 1.21, "TASK": -0.33, "r²SCAN": -0.22}, "against amorphous InGa₃Zn₂O₈": {"in the gap": ["HSE06", "HISS"], "under the valence edge": ["TASK", "r²SCAN"]}, "in_HSE06": {"both_charges_can_be_the_lowest": false, "mass_weighted_distortion_angstrom_root_u": 20.0, "note": "The two charges differ in their bonds, so the distortion and any relaxation energy include that rebonding, which may have a barrier.", "from the edges of amorphous InGa₃Zn₂O₈, eV": {"over_valence": 0.61, "under_conduction": 2.25}, "from the edges of amorphous HfO₂, eV": {"over_valence": 0.06, "under_conduction": 5.49}, "at the fixed atoms of charge +1": {"vertical_level_eV": 2.99, "relaxation_energy_eV": 2.38}}}], "U = E(q+1) + E(q−1) − 2E(q), in eV, by q": {"+1": {"HSE06": -1.71, "HISS": -1.47, "TASK": -1.53, "r²SCAN": -1.49}}, "charge_states": [{"charge": "+2", "formation_energy_eV": {"HSE06": -1.29, "HISS": -2.29}, "in_HSE06": {"net_spin_moment_mu_B": 0, "atoms": [{"atom": "Si261", "bonds_angstrom": {"O137": 1.603, "O117": 1.641, "O113": 1.653, "O193": 1.671}, "bond_angles_degrees": [91.7, 109.3, 110.1, 112.6, 115.3, 117.0], "iao_charge": 1.69}, {"atom": "Ga2", "bonds_angstrom": {"O78": 1.888, "O249": 1.908, "O90": 1.924, "O195": 1.966, "O212": 2.034}, "iao_charge": 1.09, "iao_charge_in_the_clean_stack": 1.06}, {"atom": "O91", "bonds_angstrom": {"Hf144": 2.078, "Hf147": 2.142, "In23": 2.173}, "bond_angles_degrees": [94.9, 100.8, 160.6], "iao_charge": -0.81, "iao_charge_in_the_clean_stack": -0.76}, {"atom": "In23", "bonds_angstrom": {"O114": 2.006, "O90": 2.054, "O259": 2.151, "O91": 2.173, "O212": 2.251}, "iao_charge": 1.18, "iao_charge_in_the_clean_stack": 1.18}, {"atom": "O113", "bonds_angstrom": {"Si261": 1.653, "Zn51": 2.056, "Hf144": 2.207}, "bond_angles_degrees": [96.2, 118.4, 140.2], "iao_charge": -0.99, "iao_charge_in_the_clean_stack": -0.79}, {"atom": "O196", "bonds_angstrom": {"Ga12": 1.803, "Zn51": 2.034, "In34": 2.116}, "bond_angles_degrees": [104.0, 116.0, 133.9], "iao_charge": -0.93, "iao_charge_in_the_clean_stack": -0.9}, {"atom": "Zn51", "bonds_angstrom": {"O257": 1.893, "O114": 1.921, "O196": 2.034, "O113": 2.056}, "bond_angles_degrees": [89.4, 90.6, 100.3, 106.1, 115.6, 142.8], "iao_charge": 1.54, "iao_charge_in_the_clean_stack": 1.54}, {"atom": "O209", "bonds_angstrom": {"Ga33": 1.759, "Zn59": 1.946, "In34": 2.085}, "bond_angles_degrees": [94.8, 124.5, 140.3], "iao_charge": -0.97, "iao_charge_in_the_clean_stack": -1.03}], "new_bonds_angstrom": {"Zn51–O113": 2.06, "Zn60–O213": 2.3, "O76–Hf161": 2.24, "O85–Hf161": 2.43, "O88–O202": 1.45, "O89–Hf174": 2.21, "O113–Si261": 1.65, "O117–Si261": 1.64, "O136–Hf147": 2.41, "O137–Si261": 1.6, "Hf166–O184": 2.51, "Hf171–O255": 2.38, "O193–Si261": 1.67}, "broken_bonds_angstrom": {"Ga2–O91": 3.05, "In23–O113": 2.97, "In23–O196": 2.94, "Zn51–O209": 3.14, "Zn57–O193": 2.73, "O114–Hf161": 3.46, "O137–Hf161": 4.01, "Hf171–O182": 2.94}, "largest_move_of_a_host_atom_angstrom": {"within 5 Å": 1.04, "beyond": 1.0}, "included_correction_for_periodic_images_eV": 0.1, "near_atoms_angstrom": {"Si261": [0.34, 0.04, -0.73], "O117": [-1.16, 0.41, -0.17], "O137": [0.65, -1.51, -0.47], "O193": [1.5, 1.14, -0.23], "O113": [0.62, 0.4, -2.32], "O88": [-0.1, -0.25, 2.45], "Hf164": [-1.77, 1.11, 1.87], "O97": [2.72, -0.46, 1.2], "Hf174": [-3.07, -0.72, -0.82], "O73": [-0.53, 3.45, 0.1], "O252": [1.02, -2.71, 2.01], "Hf144": [2.73, 0.98, -2.07], "Hf170": [1.39, -3.28, 0.13], "O257": [-2.27, -0.41, -2.76], "Hf163": [1.87, -0.98, 2.92], "Zn57": [0.46, 3.3, -1.54], "Zn51": [-0.65, -0.4, -3.73], "O91": [3.4, -0.97, -2.26], "O114": [0.36, -2.03, -3.68], "In23": [2.23, -1.4, -4.04], "O212": [2.51, 0.83, -4.24], "Hf147": [4.07, -2.94, -1.74], "O259": [2.75, -3.33, -3.25], "O196": [0.16, 0.07, -5.54], "Ga12": [1.12, 1.57, -5.21], "O195": [4.53, 1.83, -3.09], "Ga33": [-0.04, -3.17, -5.06], "O78": [-4.89, -0.24, -4.16], "Ga2": [4.49, 0.61, -4.63], "O90": [3.92, -1.14, -5.18], "O209": [-1.23, -2.39, -6.09], "In34": [-0.86, -0.68, -7.23], "Zn59": [-3.03, -2.66, -6.78], "O249": [4.96, 1.17, -6.39]}}, "higher_forms_without_the_electronic_search": {"HSE06": [{"eV_higher": 0.11, "net_spin_moment_mu_B": 0, "new_bonds_angstrom": {"O76–Hf161": 2.34, "O85–Hf161": 2.34, "O88–O202": 1.45, "O89–Hf174": 2.45, "O113–Si261": 1.65, "O117–Si261": 1.66, "O136–Hf147": 2.8, "O137–Si261": 1.6, "Hf166–O184": 2.49, "O193–Si261": 1.68}, "broken_bonds_angstrom": {"Ga2–O91": 2.72, "In23–O196": 2.87, "Zn57–O193": 2.86, "O109–Hf147": 3.17, "O114–Hf161": 3.33, "O137–Hf161": 4.01, "Hf166–O221": 3.1, "Hf177–O232": 2.86}}], "r²SCAN": [{"eV_higher": 0.11, "net_spin_moment_mu_B": 0, "new_bonds_angstrom": {"O76–Hf161": 2.34, "O85–Hf161": 2.37, "O88–O202": 1.48, "O89–Hf174": 2.43, "O113–Si261": 1.65, "O117–Si261": 1.66, "O137–Si261": 1.6, "Hf166–O184": 2.49, "O193–Si261": 1.68}, "broken_bonds_angstrom": {"Ga2–O91": 2.69, "In23–O196": 2.76, "Zn57–O193": 2.85, "O109–Hf147": 3.18, "O114–Hf161": 3.26, "O137–Hf161": 4.0, "Hf177–O232": 2.84}}, {"eV_higher": 0.24, "net_spin_moment_mu_B": 0, "new_bonds_angstrom": {"O64–Hf173": 2.11, "O88–Si261": 1.65, "O89–Hf174": 2.2, "O113–Si261": 1.62, "O117–Si261": 1.65, "O136–Hf147": 2.76, "O137–Si261": 1.67, "Hf166–O184": 2.74, "O190–O193": 1.5}, "broken_bonds_angstrom": {"In23–O113": 3.14, "O64–Hf180": 3.23, "O89–Hf173": 3.11, "O109–Hf147": 3.31, "Hf154–O217": 2.87, "Hf171–O190": 2.85}}, {"eV_higher": 0.42, "net_spin_moment_mu_B": 0, "new_bonds_angstrom": {"Zn57–O113": 2.13, "O64–Hf173": 2.14, "O76–Hf161": 2.31, "O85–Hf161": 2.41, "O88–Si261": 1.62, "O89–Hf174": 2.24, "O113–O193": 1.5, "O117–Si261": 1.63, "O137–Si261": 1.57, "O193–Si261": 1.72}, "broken_bonds_angstrom": {"Ga2–O91": 2.8, "In23–O113": 3.56, "In23–O196": 2.7, "Zn57–O193": 2.72, "O64–Hf180": 2.89, "O89–Hf173": 3.05, "O109–Hf147": 3.17, "O114–Hf161": 3.39, "O137–Hf161": 3.66, "Hf179–O193": 3.24}}, {"eV_higher": 0.46, "net_spin_moment_mu_B": 0, "new_bonds_angstrom": {"Zn57–O113": 2.13, "O76–Hf161": 2.25, "O85–Hf161": 2.46, "O88–Si261": 1.62, "O89–Hf174": 2.29, "O113–O193": 1.51, "O117–Si261": 1.63, "O136–Hf147": 2.55, "O137–Si261": 1.58, "Hf171–O255": 2.35, "O193–Si261": 1.71}, "broken_bonds_angstrom": {"Ga2–O91": 3.02, "In23–O113": 3.49, "In23–O196": 2.81, "Zn57–O193": 2.64, "O114–Hf161": 3.45, "O137–Hf161": 3.68, "Hf171–O182": 2.94, "Hf179–O193": 3.16}}, {"eV_higher": 0.49, "net_spin_moment_mu_B": 0, "new_bonds_angstrom": {"Zn60–O213": 2.22, "O88–Si261": 1.63, "O97–O242": 1.47, "O113–Si261": 1.63, "O117–Si261": 1.67, "Hf166–O184": 2.81, "O193–Si261": 1.66}, "broken_bonds_angstrom": {"Ga2–O91": 2.6, "In23–O113": 2.81, "Zn57–O193": 2.72, "Zn60–O109": 2.75, "O97–Hf179": 2.91}}, {"eV_higher": 0.56, "net_spin_moment_mu_B": 0, "new_bonds_angstrom": {"O76–Hf161": 2.22, "O85–Hf161": 2.41, "O88–Si261": 1.71, "O97–O187": 1.5, "O113–Si261": 1.69, "O117–Si261": 1.71, "O137–Hf174": 2.23, "O137–Si261": 1.79, "Hf173–O201": 2.21, "O193–Si261": 1.79}, "broken_bonds_angstrom": {"Ga2–O91": 2.66, "In23–O113": 2.57, "In23–O196": 2.67, "Zn57–O193": 2.61, "O114–Hf161": 3.26, "O137–Hf161": 3.68, "Hf159–O214": 2.96, "Hf164–O201": 3.41, "Hf176–O221": 3.11}}, {"eV_higher": 0.66, "net_spin_moment_mu_B": 0, "new_bonds_angstrom": {"O76–Hf161": 2.21, "O85–Hf161": 2.46, "O88–O202": 1.47, "O97–Si261": 1.73, "O113–Si261": 1.67, "O117–Si261": 1.71, "O136–Hf147": 2.62, "O137–Hf174": 2.14, "O137–Si261": 1.78, "Hf166–O184": 2.73, "O193–Si261": 1.79}, "broken_bonds_angstrom": {"Ga2–O91": 2.64, "In23–O196": 2.88, "Zn59–O121": 2.55, "O114–Hf161": 3.41, "O137–Hf161": 3.8}}]}}, {"charge": "+1", "formation_energy_eV": {"HSE06": 1.03, "HISS": 0.4, "r²SCAN": 2.08}, "in_HSE06": {"net_spin_moment_mu_B": 1, "atoms": [{"atom": "Si261", "bonds_angstrom": {"O137": 1.598, "O88": 1.643, "O193": 1.646, "O117": 1.66}, "bond_angles_degrees": [95.7, 108.8, 108.8, 112.0, 114.4, 115.4], "iao_charge": 1.7}, {"atom": "O113", "bonds_angstrom": {"Zn51": 2.033, "Hf144": 2.103}, "bond_angles_degrees": [162.9], "iao_charge": -0.6, "iao_charge_in_the_clean_stack": -0.79}, {"atom": "Ga2", "bonds_angstrom": {"O78": 1.875, "O249": 1.917, "O90": 1.94, "O212": 1.964, "O195": 1.998}, "iao_charge": 1.08, "iao_charge_in_the_clean_stack": 1.06}, {"atom": "O91", "bonds_angstrom": {"Hf147": 2.017, "Hf144": 2.067, "In23": 2.171}, "bond_angles_degrees": [95.5, 105.4, 150.9], "iao_charge": -0.78, "iao_charge_in_the_clean_stack": -0.76}, {"atom": "In23", "bonds_angstrom": {"O114": 2.003, "O90": 2.065, "O91": 2.171, "O259": 2.196, "O212": 2.348}, "iao_charge": 1.17, "iao_charge_in_the_clean_stack": 1.18}, {"atom": "O196", "bonds_angstrom": {"Ga12": 1.808, "Zn51": 2.09, "In34": 2.11}, "bond_angles_degrees": [108.4, 110.9, 132.0], "iao_charge": -0.92, "iao_charge_in_the_clean_stack": -0.9}, {"atom": "Zn51", "bonds_angstrom": {"O257": 1.889, "O114": 1.923, "O113": 2.033, "O196": 2.09}, "bond_angles_degrees": [86.2, 88.3, 90.6, 113.1, 116.5, 146.0], "iao_charge": 1.54, "iao_charge_in_the_clean_stack": 1.54}, {"atom": "O209", "bonds_angstrom": {"Ga33": 1.768, "Zn59": 1.941, "In34": 2.071}, "bond_angles_degrees": [96.3, 126.3, 135.3], "iao_charge": -0.98, "iao_charge_in_the_clean_stack": -1.03}], "new_bonds_angstrom": {"Zn51–O113": 2.03, "O64–Hf173": 2.17, "O76–Hf161": 2.33, "O85–Hf161": 2.43, "O88–Si261": 1.64, "O89–Hf174": 2.31, "O117–Si261": 1.66, "O136–Hf147": 2.62, "O137–Si261": 1.6, "O193–Si261": 1.65}, "broken_bonds_angstrom": {"Ga2–O91": 2.77, "In23–O113": 2.62, "In23–O196": 2.86, "Zn51–O209": 2.92, "Zn57–O193": 2.56, "O64–Hf180": 2.99, "O89–Hf173": 2.88, "O109–Hf147": 3.21, "O114–Hf161": 3.38, "O137–Hf161": 3.87, "Hf179–O193": 2.94}, "largest_move_of_a_host_atom_angstrom": {"within 5 Å": 1.09, "beyond": 1.03}, "hirshfeld_spins": {"O113": 0.76, "O193": 0.12}, "hyperfine_couplings_MHz": [{"atom": "O113", "isotope": "O-17", "isotropic": -51.2, "principal_values": [-301.4, 72.9, 74.9]}, {"atom": "O193", "isotope": "O-17", "isotropic": -19.6, "principal_values": [-64.4, 2.6, 3.0]}, {"atom": "O212", "isotope": "O-17", "isotropic": -17.4, "principal_values": [-40.1, -6.0, -6.0]}, {"atom": "Zn51", "isotope": "Zn-67", "isotropic": -11.7, "principal_values": [-13.6, -11.8, -9.8]}], "localised_orbitals": [{"eV": 2.78, "spin": "down", "filling": 0.0, "share_on_the_near_atoms": 0.81, "largest_shares": {"O113": 0.67, "O193": 0.11}}], "included_correction_for_periodic_images_eV": 0.03, "near_atoms_angstrom": {"Si261": [0.15, -0.13, -0.06], "O117": [-1.41, 0.36, -0.34], "O88": [0.05, -0.06, 1.58], "O193": [1.18, 1.05, -0.58], "O137": [0.52, -1.6, -0.57], "Hf164": [-1.72, 1.05, 1.93], "O113": [0.71, 0.46, -2.81], "O97": [2.73, -0.32, 1.18], "Hf174": [-3.15, -0.79], "O252": [1.02, -2.55, 1.95], "Hf163": [1.65, -0.79, 2.88], "O73": [-0.51, 3.45, 0.15], "Hf144": [2.59, 1.08, -2.1], "Hf170": [1.32, -3.35, 0.1], "Zn57": [0.43, 3.32, -1.5], "O257": [-2.39, -0.6, -2.83], "Zn51": [-0.76, -0.55, -3.79], "O114": [0.34, -2.13, -3.7], "O91": [3.49, -0.75, -2.41], "In23": [2.16, -1.36, -4.02], "O212": [2.53, 0.94, -4.3], "Hf147": [4.3, -2.46, -1.71], "O259": [2.81, -3.23, -3.07], "O196": [0.19, 0.04, -5.55], "Ga12": [1.07, 1.59, -5.23], "O195": [4.55, 1.94, -3.11], "Ga33": [-0.07, -3.23, -5.1], "Ga2": [4.44, 0.63, -4.62], "O78": [-4.95, -0.23, -4.18], "O90": [3.84, -1.11, -5.2], "O209": [-1.24, -2.32, -6.06], "In34": [-0.85, -0.67, -7.24], "Zn59": [-3.0, -2.69, -6.8], "O249": [4.93, 1.21, -6.38]}}, "higher_forms_without_the_electronic_search": {"HSE06": [{"eV_higher": 0.06, "net_spin_moment_mu_B": 1, "new_bonds_angstrom": {"Zn51–O113": 2.06, "Zn57–O113": 2.17, "O76–Hf161": 2.25, "O85–Hf161": 2.49, "O88–Si261": 1.63, "O89–Hf174": 2.31, "O117–Si261": 1.66, "O136–Hf147": 2.46, "O137–Si261": 1.6, "Hf171–O255": 2.33, "O193–Si261": 1.65}, "broken_bonds_angstrom": {"Ga2–O91": 3.03, "In23–O113": 3.34, "In23–O196": 2.93, "Zn51–O209": 3.24, "O114–Hf161": 3.54, "O137–Hf161": 3.86, "Hf171–O182": 2.95}}], "r²SCAN": [{"eV_higher": 0.11, "net_spin_moment_mu_B": 1, "new_bonds_angstrom": {"O76–Hf161": 2.31, "O85–Hf161": 2.41, "O88–Si261": 1.76, "O113–Si261": 1.75, "O117–Si261": 1.7, "O136–Hf147": 2.78, "O137–Si261": 1.69, "O193–Si261": 1.71}, "broken_bonds_angstrom": {"Ga2–O91": 2.61, "In23–O196": 2.93, "Zn57–O193": 2.68, "O109–Hf147": 3.21, "O114–Hf161": 3.27, "O137–Hf161": 3.88}}, {"eV_higher": 0.22, "net_spin_moment_mu_B": 1, "new_bonds_angstrom": {"O76–Hf161": 2.34, "O85–Hf161": 2.38, "O89–Hf174": 2.49, "O113–Si261": 1.66, "O117–Si261": 1.66, "O136–Hf147": 2.81, "O137–Si261": 1.6, "O193–Si261": 1.69}, "broken_bonds_angstrom": {"Ga2–O91": 2.71, "In23–O196": 2.8, "Zn57–O193": 2.85, "O109–Hf147": 3.18, "O114–Hf161": 3.27, "O129–Hf179": 2.84, "O137–Hf161": 3.96}}, {"eV_higher": 0.58, "net_spin_moment_mu_B": 1, "new_bonds_angstrom": {"O88–Si261": 1.75, "O113–Si261": 1.75, "O117–Si261": 1.7, "O137–Si261": 1.82, "O193–Si261": 1.8}, "broken_bonds_angstrom": {"Zn57–O193": 2.6}}]}}, {"charge": "0", "formation_energy_eV": {"HSE06": 1.63, "HISS": 1.61, "r²SCAN": 1.87}, "in_HSE06": {"net_spin_moment_mu_B": 0, "atoms": [{"atom": "Si261", "bonds_angstrom": {"O137": 1.623, "O88": 1.625, "O193": 1.643, "O117": 1.655}, "bond_angles_degrees": [94.9, 108.1, 111.1, 112.6, 113.5, 115.5], "iao_charge": 1.66}, {"atom": "In23", "bonds_angstrom": {"O90": 2.061, "O113": 2.069, "O196": 2.179, "O259": 2.227, "O79": 2.346, "O212": 2.487}, "iao_charge": 1.16, "iao_charge_in_the_clean_stack": 1.18}, {"atom": "O114", "bonds_angstrom": {"Ga33": 1.874, "Zn51": 1.889, "Hf161": 2.033}, "bond_angles_degrees": [108.3, 117.3, 125.1], "iao_charge": -0.94, "iao_charge_in_the_clean_stack": -0.94}, {"atom": "Zn51", "bonds_angstrom": {"O113": 1.866, "O114": 1.889, "O257": 1.899, "O137": 2.119}, "bond_angles_degrees": [92.3, 93.2, 109.9, 112.2, 116.1, 133.0], "iao_charge": 1.52, "iao_charge_in_the_clean_stack": 1.54}, {"atom": "O196", "bonds_angstrom": {"Ga12": 1.821, "In34": 2.083, "In23": 2.179}, "bond_angles_degrees": [97.3, 125.5, 132.9], "iao_charge": -0.82, "iao_charge_in_the_clean_stack": -0.9}, {"atom": "O209", "bonds_angstrom": {"Ga33": 1.766, "Zn59": 1.94, "In34": 2.115}, "bond_angles_degrees": [93.2, 130.7, 132.4], "iao_charge": -0.96, "iao_charge_in_the_clean_stack": -1.03}, {"atom": "Zn59", "bonds_angstrom": {"O104": 1.907, "O209": 1.94, "O188": 1.997, "O80": 2.048}, "bond_angles_degrees": [80.4, 92.0, 96.7, 97.1, 139.7, 169.1], "iao_charge": 1.54, "iao_charge_in_the_clean_stack": 1.54}, {"atom": "O121", "bonds_angstrom": {"Ga17": 1.823, "Ga29": 1.928, "Ga19": 2.117}, "bond_angles_degrees": [101.9, 124.8, 126.5], "iao_charge": -0.82, "iao_charge_in_the_clean_stack": -0.87}], "new_bonds_angstrom": {"In23–O79": 2.35, "Zn51–O113": 1.87, "Zn51–O137": 2.12, "Zn60–O213": 2.1, "O64–Hf173": 2.19, "O76–Hf161": 2.28, "O88–Si261": 1.62, "O89–Hf174": 2.23, "O117–Si261": 1.65, "O136–Hf147": 2.78, "O137–Si261": 1.62, "O193–Si261": 1.64}, "broken_bonds_angstrom": {"In23–O114": 3.6, "Zn51–O196": 3.88, "Zn51–O209": 4.03, "Zn59–O121": 2.59, "O64–Hf180": 2.96, "O89–Hf173": 2.85, "O109–Hf147": 3.09, "O137–Hf161": 3.69, "Hf179–O193": 3.14}, "largest_move_of_a_host_atom_angstrom": {"within 5 Å": 1.96, "beyond": 0.98}, "included_correction_for_periodic_images_eV": -0.02, "near_atoms_angstrom": {"Si261": [0.0, 0.0, 0.0], "O137": [0.21, -1.49, -0.6], "O88": [0.03, 0.05, 1.62], "O193": [0.97, 1.09, -0.76], "O117": [-1.56, 0.53, -0.13], "Zn51": [-0.57, -1.05, -2.53], "O97": [2.63, -0.25, 1.13], "Hf164": [-1.81, 1.15, 1.98], "O252": [0.93, -2.49, 1.91], "O113": [1.03, -0.28, -3.11], "Zn57": [0.41, 3.0, -1.4], "Hf163": [1.61, -0.74, 2.87], "O257": [-2.36, -0.42, -2.45], "Hf144": [2.49, 0.9, -2.25], "O73": [-0.59, 3.45, 0.22], "Hf174": [-3.36, -0.74, -0.68], "Hf170": [1.22, -3.34, 0.08], "O114": [-1.08, -2.65, -3.39], "O259": [2.46, -3.02, -3.13], "Hf161": [-1.75, -4.17, -2.23], "In23": [2.07, -1.34, -4.54], "O212": [2.74, 1.05, -4.4], "Ga12": [1.25, 1.43, -5.38], "Ga33": [-0.22, -3.39, -4.89], "O196": [0.91, -0.24, -6.02], "O90": [4.0, -1.13, -5.25], "O79": [1.55, -3.26, -5.78], "O209": [-1.06, -2.58, -6.22], "O104": [-3.58, -3.6, -5.25], "In34": [-0.69, -0.77, -7.24], "Zn59": [-2.92, -2.64, -6.76], "Ga19": [-3.37, -5.4, -5.31], "O80": [-4.57, -1.43, -6.8], "Ga29": [-0.89, 4.98, -7.14], "O188": [-2.1, -1.97, -8.45], "O121": [-2.61, -5.16, -7.27], "Ga17": [-3.63, -5.0, -8.77]}}, "higher_forms_without_the_electronic_search": {"r²SCAN": [{"eV_higher": 0.4, "net_spin_moment_mu_B": 0, "new_bonds_angstrom": {"Zn51–O113": 1.9, "Zn51–O137": 2.13, "O64–Hf173": 2.14, "O76–Hf161": 2.28, "O85–Hf161": 2.42, "O88–Si261": 1.64, "O89–Hf174": 2.15, "O117–Si261": 1.66, "O137–Si261": 1.63, "O193–Si261": 1.66}, "broken_bonds_angstrom": {"In23–O259": 2.7, "Zn51–O196": 3.8, "Zn51–O209": 3.89, "Zn57–O193": 2.73, "O64–Hf180": 2.97, "O89–Hf173": 2.98, "O109–Hf147": 3.42, "O114–Hf161": 3.41, "O137–Hf161": 3.92}}, {"eV_higher": 0.47, "net_spin_moment_mu_B": 0, "new_bonds_angstrom": {"In23–O79": 2.37, "Zn51–O113": 1.88, "Zn51–O137": 2.13, "Zn60–O213": 2.08, "O64–Hf173": 2.38, "O76–Hf161": 2.32, "O88–Si261": 1.61, "O89–Hf174": 2.33, "O97–Si261": 1.68, "O137–Si261": 1.62, "Hf172–O201": 2.28, "O193–Si261": 1.62}, "broken_bonds_angstrom": {"Ga2–O91": 2.73, "In23–O114": 3.46, "Zn51–O196": 4.0, "Zn51–O209": 4.18, "O137–Hf161": 3.82, "Hf164–O201": 3.39, "Hf179–O193": 3.08}}, {"eV_higher": 0.5, "net_spin_moment_mu_B": 0, "new_bonds_angstrom": {"In23–O79": 2.34, "Zn51–O113": 1.87, "Zn51–O137": 2.09, "Zn60–O213": 2.07, "O76–Hf161": 2.29, "O88–Si261": 1.62, "O89–Hf174": 2.61, "O97–Si261": 1.7, "O136–Hf147": 2.83, "O137–Si261": 1.62, "O193–Si261": 1.63}, "broken_bonds_angstrom": {"Ga2–O91": 2.59, "In23–O114": 3.48, "Zn51–O196": 3.93, "Zn51–O209": 4.17, "O109–Hf147": 3.02, "O137–Hf161": 3.76, "Hf179–O193": 2.99}}, {"eV_higher": 0.89, "net_spin_moment_mu_B": 0, "new_bonds_angstrom": {"Zn51–O113": 1.96, "O76–Hf161": 2.26, "O85–Hf161": 2.54, "O88–Si261": 1.77, "O89–Hf174": 2.45, "O113–Si261": 1.88, "O117–Si261": 1.71, "O136–Hf147": 2.46, "O137–Si261": 1.65, "Hf171–O255": 2.37, "O193–Si261": 1.73}, "broken_bonds_angstrom": {"Ga2–O91": 3.0, "In23–O113": 3.11, "In23–O196": 2.85, "Zn51–O209": 3.5, "Zn57–O193": 2.59, "O114–Hf161": 3.42, "O137–Hf161": 3.95, "Hf171–O182": 2.91}}, {"eV_higher": 1.11, "net_spin_moment_mu_B": 0, "new_bonds_angstrom": {"O76–Hf161": 2.36, "O85–Hf161": 2.41, "O88–Si261": 1.79, "O89–Hf174": 2.73, "O113–Si261": 1.84, "O117–Si261": 1.71, "O136–Hf147": 2.82, "O137–Si261": 1.65, "O193–Si261": 1.74}, "broken_bonds_angstrom": {"Ga2–O91": 2.65, "In23–O196": 2.98, "Zn57–O193": 2.77, "O109–Hf147": 3.13, "O114–Hf161": 3.2, "O137–Hf161": 3.89}}, {"eV_higher": 1.15, "net_spin_moment_mu_B": 0, "new_bonds_angstrom": {"O88–Si261": 1.64, "O113–Si261": 1.63, "O117–Si261": 1.67, "O193–Si261": 1.66}, "broken_bonds_angstrom": {"In23–O113": 2.75}}]}}], "to_add_to_HSE06's_formation_energies_eV": {"with Hf from amorphous HfO₂ that is in equilibrium with the element O": -10.39}, "charges_tried_and_not_held": {"HSE06": {"−1": "an electron lay in the stack's own empty states, wholly or in part"}, "r²SCAN": {"+4": "a hole lay in the stack's own filled states, wholly or in part", "+3": "a hole lay in the stack's own filled states, wholly or in part", "−1": "an electron lay in the stack's own empty states, wholly or in part"}}, "agreement_of_the_functionals": {"formation_energies_of_one_sign": "2 of 3"}, "run_times": ["r²SCAN relaxation in our DFT code (260 atoms): 227 s on 16 vCPUs (AMD EPYC).", "search of the defect's forms with the learned potential PET-MAD, 2 runs (260 atoms): 657 s each on 16 vCPUs (AMD EPYC).", "r²SCAN single point with a search for lower states in our DFT code (260 atoms): 201 s on 32 vCPUs (AMD EPYC).", "r²SCAN rough single points on the proposed forms in our DFT code, 6 runs (260 atoms): 128 to 412 s each on 16 vCPUs (AMD EPYC 9755, Intel Xeon 6975P-C).", "r²SCAN relaxation in our DFT code, 35 runs (260 atoms): 15 to 42 s each on one H100.", "relaxations with a learned potential, and not DFT, 5 runs (260 atoms): 10 to 18 s each on one shared H100.", "r²SCAN single point with a search for lower states in our DFT code, 4 runs (260 atoms): 20 to 21 s each on one H100.", "HSE06 relaxation in our DFT code (260 atoms): 405 s on 32 vCPUs (AMD EPYC).", "HSE06 single point with a search for lower states in our DFT code (260 atoms): 1,134 s on 32 vCPUs (AMD EPYC).", "HSE06 relaxation in our DFT code, 9 runs (260 to 520 atoms): 28 to 230 s each on one H100.", "HSE06 single point with a search for lower states in our DFT code, 4 runs (260 atoms): 68 to 78 s each on one H100.", "HISS single point with a search for lower states in our DFT code, 3 runs (260 atoms): 93 to 104 s each on one H100.", "HISS single point with a search for lower states in our DFT code (260 atoms): 1,857 s on 32 vCPUs (Intel Xeon).", "TASK single point with a search for lower states in our DFT code, 3 runs (260 atoms): 24 to 29 s each on one H100.", "TASK single point with a search for lower states in our DFT code (260 atoms): 219 s on 32 vCPUs (AMD EPYC).", "HSE06 relaxation in our DFT code (520 atoms): 54 s on one H200."]}